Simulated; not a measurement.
{"formula": "Co3Ru", "space_group": "P-6m2", "property": "lattice thermal conductivity", "of": {"temperature_K": 300}, "method": {"name": "the phonons' Boltzmann equation with three-phonon, four-phonon and isotope scattering but none by electrons or spins, and wave-like tunnelling between branches, on forces from r²SCAN", "program": "The DFT code, phono3py 4.13 and FourPhonon 1.3, with our own scripts for the force constants", "known_error": "In our test on six metals, against the lattice's part in published calculations that have the electrons' scattering, three came within 15% and three were about 2 to 4 times too high, and four carbides and nitrides that we checked for their high values were 4 to 9 times too high."}, "notes": ["The conductivity is the ordered model's. Scattering by disorder is left out, so the disordered alloy's may be several times lower, above all where it mixes unlike masses.", "The conductivity is a mean over directions, for the perfect lattice as it is at 0 K, whether or not that survives to this temperature.", "The force constants were fitted to the forces in 78 randomly displaced supercells, without the long-range forces of Born charges, which need a gap.", "The forces are those of the antiferromagnetic state that was calculated, at 0 K. Heat that the spins carry is left out, and so is their scattering of phonons. That scattering would lower the lattice's part, above all where the spins are disordered.", "In r²SCAN the crystal has no gap, or one of under 0.1 eV. Heat that electrons carry, which is most of a good metal's, is left out, and so is their scattering of phonons. In our test, InAs, InSb and black phosphorus, whose calculated gaps are under 0.1 eV, came within 13% of their measured conductivities. Cu, TiC and θ-TaN came within 15% of the lattice's part in published calculations that have that scattering, but W was 4 times as high. Al was about 2 to 3.5 times as high as published even without it. TiN, HfN, TaC and NbC, which were checked for their high values, were 4 to 9 times as high as published lattice parts.", "The strongest bonds set the cubic forces' share, which says little of a loosely held atom.", "The carriers' medians are weighted by the heat that each mode carries, and that of the free path needn't be the product of the other two. These medians follow whichever modes still carry the heat, so more scattering can raise them.", "Branches are counted from the lowest at each wavevector.", "The phonons' mesh has 3,703 wavevectors, and a listed mode's share of the heat is that of all its equivalent wavevectors together. The modes nearest Γ also stand for the longer waves that the mesh misses, so their shares, and those of the lowest frequencies, depend on the mesh.", "Tunnelling between branches is in the conductivity, and is left out of the shares of the heat and of the medians. Tunnelling isn't calculated again for any figure in grains, with one isotope or without four-phonon scattering.", "The grains' walls are taken to scatter every phonon.", "The heat capacity and the diffusivity too are the vibrations' alone.", "The supercells' electrons are smeared by 0.2 eV, which weakens any anomaly that comes from the Fermi surface.", "Wavevectors q are in the reciprocal axes of the conventional cell.", "The remaining notes are on the crystal's structure and ground state.", "r²SCAN puts the magnetic metals Cr, Fe and Co too low in energy beside many of their compounds, so one that has been made can seem unstable, most of all where that element is among its competing phases.", "r²SCAN can give a metal moments that are too large, or that the real one lacks, and can choose the wrong order."], "caution": "The crystal's structure or ground state is in some doubt; see the notes after the results.", "structure": {"cell": {"a": 2.574, "c": 8.062}, "sites": [["Co", "1a", 0, 0, 0], ["Co", "2h", "1/3", "2/3", 0.2428], ["Ru", "1b", 0, 0, 0.5]], "relaxed_in": "r²SCAN", "starting_structure": "an ordered model of a disordered alloy, made by putting other elements into a structure from the Materials Project or the Crystallography Open Database and relaxing it with the learned potential PET-OMat"}, "values": {"conductivity_W_per_m_K": 8.4, "conductivity_by_axis_W_per_m_K": {"a": 9.4, "b": 9.4, "c": 6.3}, "isotopically_pure_conductivity_W_per_m_K": 8.5, "conductivity_in_100_nm_grains_W_per_m_K": 7.1, "lattice_thermal_diffusivity_mm2_per_s": 2.5, "isochoric_heat_capacity_MJ_per_m3_K": 3.34, "heat_carriers": {"median_free_path_nm": 9.7, "median_speed_km_per_s": 2.2, "median_lifetime_ps": 4.2, "percent_of_heat_capacity_that_carries_half_the_heat": 7.4}, "frequency_below_which_heat_is_carried_cm-1": {"50%": 141, "90%": 196}, "percent_of_heat_by_frequency_cm-1": {"0 to 25": 4, "25 to 50": 11, "50 to 75": 9, "75 to 100": 9, "100 to 125": 10, "125 to 150": 13, "150 to 175": 18, "175 to 200": 18, "200 to 225": 5, "over 225": 3}, "percent_of_heat_by_branch": {"1": 12, "2": 18, "3": 17, "4": 9, "5": 9, "6": 9, "7 to 12": 27}, "modes_that_carry_the_most_heat": [{"branch": 3, "at": "q = (1/23, 0, 0)", "equivalent_wavevectors": 6, "frequency_cm-1": 40, "speed_km_per_s": 6.0, "lifetime_ps": 24, "percent_of_heat": 2.7}, {"branch": 3, "at": "q = (1/23, 0, 1/7)", "equivalent_wavevectors": 12, "frequency_cm-1": 53, "speed_km_per_s": 5.9, "lifetime_ps": 13, "percent_of_heat": 2.6}, {"branch": 2, "at": "q = (1/23, 0, 1/7)", "equivalent_wavevectors": 12, "frequency_cm-1": 30, "speed_km_per_s": 3.4, "lifetime_ps": 31, "percent_of_heat": 1.9}, {"branch": 3, "at": "q = (0, 0, 1/7)", "equivalent_wavevectors": 2, "frequency_cm-1": 39, "speed_km_per_s": 6.5, "lifetime_ps": 33, "percent_of_heat": 1.5}, {"branch": 2, "at": "q = (1/23, 0, 0)", "equivalent_wavevectors": 6, "frequency_cm-1": 19, "speed_km_per_s": 3.0, "lifetime_ps": 44, "percent_of_heat": 1.2}, {"branch": 1, "at": "q = (1/23, 0, 1/7)", "equivalent_wavevectors": 12, "frequency_cm-1": 24, "speed_km_per_s": 2.9, "lifetime_ps": 25, "percent_of_heat": 1.2}, {"branch": 3, "at": "q = (1/23, 1/23, 1/7)", "equivalent_wavevectors": 12, "frequency_cm-1": 75, "speed_km_per_s": 5.3, "lifetime_ps": 7.0, "percent_of_heat": 0.9}, {"branch": 1, "at": "q = (1/23, 0, 0)", "equivalent_wavevectors": 6, "frequency_cm-1": 16, "speed_km_per_s": 2.6, "lifetime_ps": 38, "percent_of_heat": 0.8}], "heat_capacity_weighted_anharmonic_linewidth_percent_of_frequency": 1.5, "cubic_forces_at_classical_thermal_displacements_percent_of_harmonic": 17, "four_phonon_percent_of_heat_carrying_phonons_scattering": 13, "tunnelling_percent_of_conductivity": 2}, "ground_state": {"method": "r²SCAN", "program": "dft", "energy_above_hull_meV_per_atom": 150, "magnetic_order": "antiferromagnetic"}, "notes_on_the_results": {"notes": ["The conductivity would be 19% higher without four-phonon scattering, and 7% lower in the relaxation-time approximation.", "Our own correction for the longest sound waves, which phono3py's mesh samples poorly, gives 5% of the conductivity.", "A separate calculation of its harmonic spectrum, by frozen waves, found no imaginary mode at its own wavevectors.", "The remaining notes are on the crystal's structure and ground state.", "Another structure of this formula, one built by analogy with a form of RuIr₃, in space group I4/mmm, lies 11 meV per atom below the crystal."]}, "run_times": {"this_property": ["Drawing of randomly displaced supercells: 1 s on 4 vCPUs (Intel Xeon).", "r²SCAN single point, 82 runs (spin-polarised): from 51 s (24 atoms, 72 k-points) to 3.6 min (40 atoms, 120 k-points) on 16 vCPUs (AMD EPYC), summing to 3.5 h.", "phono3py and FourPhonon, phonon Boltzmann transport with three-phonon scattering and randomly sampled four-phonon processes, after a fit of force constants to given forces (4 atoms, 3,703 three-phonon q-points): 2.8 min on 16 vCPUs (Intel Xeon).", "Together these used 57 vCPU-hours."]}}